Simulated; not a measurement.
{"property": "capture of carriers at a defect's level", "host": "cubic BN", "formula": "BN", "space_group": "F-43m", "defect": "B on a site of N", "symbol": "B_N", "level": "(+2/+1)", "series": ["Capture at the levels of B_N in cubic BN", "Capture at the (+2/+1) level of B_N in cubic BN, alone and with a neighbouring defect", "Capture at the (+2/+1) level of defects on a site of N in cubic BN", "Capture at the (+2/+1) level of B on an anion's site, in several hosts"], "method": "Every value is calculated by DFT, and not measured, in our plane-wave PAW DFT code. Each is under its method's name: the screened hybrid HSE06; DD-r²SCAN, which is r²SCAN with a share of 1/ε∞ = 0.224 of unscreened exact exchange; the middle-range hybrid HISS; or plain r²SCAN, whose gap is too narrow. The cell has 216 sites, on r²SCAN's lattice, with one mean-value k-point and smooth cutoffs centred on 480 eV (HSE06 and HISS) and 510 eV (DD-r²SCAN and r²SCAN). Each charge's start came from a search of many sites, shapes and spins in r²SCAN and HSE06. HSE06 relaxed those starts. To find two states that a downhill path joins, one charge's structure is then given the other charge and relaxed. Each method relaxed both states at those spins, and followed each along the line through the minima, with closed shells kept unpolarised. Lower electronic states were searched for at both minima's structures, and not at the other points. The points take a looser SCF tolerance than the default, which moved a test's energy by under 0.2 meV. Where the carrier leaves its orbital on the defect, the difference of the two curves is extended as a straight line. Levels have Kumagai and Oba's correction (Phys. Rev. B 89, 195205), and count from that method's own band edges. The ions beyond the cell are added, as a second vibration that a point charge displaces, to the relaxation energies, Huang–Rhys factors, light, barriers and cross-sections. Cross-sections follow Alkauskas, Yan and Van de Walle (Phys. Rev. B 90, 075202), on each method's anharmonic curves. All take HSE06's electron–phonon coupling with the bands within 26 meV of the edge, uncorrected for the cell's charge, and a point charge's Sommerfeld factor at HSE06's harmonic mean mass. That analysis is by our own code. There is no spin–orbit coupling, dispersion term, vibrational entropy or narrowing of the gap by vibrations.", "lab_check": {"result": "This kind missed most of the marks that were set before it was compared with measurements. Only its levels passed. The figures are HSE06's, mostly for Si, Ge and GaN, and no gate oxide or silicon nitride was checked.", "levels": "Passed in HSE06 and DD-r²SCAN, and missed in the other two. 55 of 57 were found, and missed by 0.13 eV on average (10% of the gap), and by up to 0.67. DD-r²SCAN's missed by 0.13, HISS's by 0.18 and r²SCAN's by 0.28. Differences within a host missed by 0.14 eV, which is 90% of their mean size, though those over 0.2 eV had the right sign in 93% of pairs. The only three in oxides (Ga₂O₃ and ZnO) were all about 0.4 eV too shallow (34 to 71% of their depth). HSE06's gaps of GaN and AlN are 8% too narrow, and the other hybrids' 5 to 16% too wide. Oxides' gaps may be further off.", "relaxation_energies": "Missed. 20 were too large by 0.17 eV on average (53% of the measured mean), as an offset and not a factor, and the other hybrids' were larger still. In GaN about 0.07 eV of that comes from how the measured ones are defined. Changes within a host were good to 28%, and those over 0.1 eV had the right sign in 96% of pairs. Ten phonon energies were 37% too low, largely as they leave out the ions beyond the cell.", "light": "Missed. All 16 energies were too low, by 0.45 eV on average (17%; DD-r²SCAN's missed by 12% and HISS's by 11%) and by up to 1.3 in ZnO, though changes over 0.2 eV within a host all had the right sign. Ten widths in GaN were within 11% on average, but their order was unreliable.", "cross_sections": "Missed badly. 30 of 44 got a value. The 16 that release under three times their relaxation energy were off by a median factor of 10, and by up to 10⁵. The other 14 were off by a median factor of about 6,000, and by up to 10¹⁰ or more, nearly all too low, as were all 7 at attractive centres.", "barriers": "Missed. The cross-sections' own had a value for only 11, which missed by 0.02 eV on average, or as much as their size. Of the 16 classical barriers on the curves, 8 were under 0.1 eV, and the rest were 0.12 to 2.3 eV. So a high barrier or a small cross-section here doesn't show that the real capture is slow."}, "known_error": "A random sample, of 69 levels of 25 defects, was repeated in HSE06 in a cell about twice as large, at one k-point. In gaps over 2 eV the levels moved by 0.3% of the gap on average, the relaxation energies by 1.5% of their mean and the barriers by 5% of theirs. In narrower gaps those were 1.3%, 7% and 27%, the last mostly in a few cases. Cross-sections typically moved under twofold, but at worst by over 10⁵ (in Ge). By the later, fuller set of those repeats, about one in nine distances between the minima, and one in seven Huang–Rhys factors, moved by 10% or more. Searching 26 crossings in all coordinates changed their barriers by about 20% of their mean, and lowered 5 by over 0.1 eV. In a small cell, VASP's HSE06 repeated 172 sums of the two relaxation energies to 0.3% of their mean in the wider gaps, and to 0.5% in the narrower. In one more it ended in another electronic state, and was 55% higher. A barrier that rests on an extended curve is rough. Searching 47 defects again, with three times the random moves, found a state that was over 0.1 eV lower at 5 of their 154 stable charges (3%), all in oxides.", "definitions": "Q is the mass-weighted distance along the straight line from the higher charge's minimum (x = 0) to the lower's (x = 1). A charge's relaxation energy is its energy at the other's structure above its own minimum. Its phonon energy is from the cell's curvature along Q about that minimum, and its Huang–Rhys factor counts the phonons in its relaxation. A barrier on the curves is the least classical energy at which the two states meet, with the carrier at its band's edge. Tunnelling or a crossing off the line can make a real activation energy far lower, and a repulsive centre's field adds to it. Marcus's is (released − λ)²/4λ, for the mean relaxation energy λ, where the two are within twofold. A capture is inverted if it releases more than the final charge's relaxation energy. Light's energies are vertical ones, between the level and that band's edge. They're given where they lie in the gap and both charges keep the carrier on the defect, and don't show that it glows. A width is at half height, for a Gaussian. It takes one vibration along the line for all those in the cell, and so is narrower than they would give wherever soft and stiff ones both take part. A cross-section is for direct capture by many phonons alone, into one final structure, and is the coefficient over √(3kT/m), with the density-of-states mass. It leaves out capture through excited or hydrogen-like states, other vibrations, Auger capture and light, so a real one can be far larger. The carrier is taken to be in its band, though many oxides trap holes by themselves. A host's atom between the sites, with an empty site beside it, has sometimes just swung aside by about 1 Å, with its bonds whole. A small v is a vacancy.", "notes_with_values_in_HSE06_unless_they_name_another_method": ["Some of these results are doubtful; see the notes after them."], "band_gap_eV": {"HSE06": 5.79, "DD-r²SCAN": 6.68, "HISS": 6.65, "r²SCAN": 5.0}, "level_above_valence_band_eV": {"HSE06": 0.34, "DD-r²SCAN": 0.64, "HISS": 0.64, "r²SCAN": -0.11}, "distance_between_the_minima_u½Å": {"HSE06": 0.91, "DD-r²SCAN": 0.93, "HISS": 1.01, "r²SCAN": 0.76}, "longest_move_of_an_atom_Å": {"HSE06": 0.21, "DD-r²SCAN": 0.21, "HISS": 0.23, "r²SCAN": 0.17}, "part_of_each_relaxation_energy_from_ions_beyond_the_cell_eV": 0.15, "states": [{"charge": 2, "net_spin_μB": 0, "structure_in_HSE06": "One B lies 0.32 Å from a 4-fold site of N, with 4 B at 1.59 to 2.06 Å.", "relaxation_energy_eV": {"HSE06": 0.75, "DD-r²SCAN": 0.81, "HISS": 0.97, "r²SCAN": 0.52}, "phonon_energy_meV": {"HSE06": 78, "DD-r²SCAN": 79, "HISS": 81, "r²SCAN": 75}, "Huang_Rhys_factor": {"HSE06": 8.7, "DD-r²SCAN": 9.2, "HISS": 11.0, "r²SCAN": 5.8}}, {"charge": 1, "net_spin_μB": 1, "structure_in_HSE06": "One B lies on a 4-fold site of N, with 3 B at 1.60 to 1.73 Å.", "relaxation_energy_eV": {"HSE06": 0.96, "DD-r²SCAN": 1.02, "HISS": 1.2, "r²SCAN": 0.71}, "phonon_energy_meV": {"HSE06": 110, "DD-r²SCAN": 110, "HISS": 113, "r²SCAN": 106}, "Huang_Rhys_factor": {"HSE06": 8.3, "DD-r²SCAN": 8.8, "HISS": 10.0, "r²SCAN": 6.2}}], "electron_capture": {"reaction": "B_N(+2) + e⁻ → B_N(+1)", "centre": "attractive", "energy_released_eV": {"HSE06": 5.45, "DD-r²SCAN": 6.04, "HISS": 6.01, "r²SCAN": 5.11}, "barrier_rests_on_an_extended_curve_in": "HSE06, DD-r²SCAN, HISS and r²SCAN", "barrier_on_the_curves_eV": {"HSE06": "over 2.5", "DD-r²SCAN": "over 2.5", "HISS": "over 2.5", "r²SCAN": "over 2.5"}, "Marcus's_barrier_eV": {"HSE06": "over 2.5", "DD-r²SCAN": "over 2.5", "HISS": "over 2.5", "r²SCAN": "over 2.5"}, "emitted_light_eV": {"HSE06": 4.5, "DD-r²SCAN": 5.02, "HISS": 4.81, "r²SCAN": 4.39}, "its_width_at_0_K_eV": {"HSE06": 0.58, "DD-r²SCAN": 0.59, "HISS": 0.63, "r²SCAN": 0.52}, "doubts_on_the_cross_section": "In HSE06 the capture releases over three times its relaxation energy, where one vibration gives far too little, and other routes usually take over. An attractive centre often captures much faster through its hydrogen-like states.", "direct_multiphonon_cross_section_at_300_K_cm²": {"HSE06": "under 1e-24", "DD-r²SCAN": "under 1e-24", "HISS": "under 1e-24", "r²SCAN": "under 1e-24"}, "in_HSE06": {"coupling_eV_per_u½Å": 0.047, "coupling_taken_at": "B_N(+1)", "Sommerfeld_factor_at_300_K": 28.0}}, "hole_capture": {"reaction": "B_N(+1) + h⁺ → B_N(+2)", "centre": "repulsive", "energy_released_eV": {"HSE06": 0.34, "DD-r²SCAN": 0.64, "HISS": 0.64, "r²SCAN": -0.11}, "barrier_on_the_curves_eV": {"HSE06": 0.08, "DD-r²SCAN": 0.01, "HISS": 0.04}, "Marcus's_barrier_eV": {"HSE06": 0.08, "DD-r²SCAN": 0.02, "HISS": 0.05, "r²SCAN": 0.21}, "absorbed_light_that_frees_the_carrier_eV": {"HSE06": 1.29, "DD-r²SCAN": 1.66, "HISS": 1.84, "r²SCAN": 0.6}, "direct_multiphonon_cross_section_at_300_K_cm²": {"HSE06": 2.7e-18, "DD-r²SCAN": 1.3e-17, "HISS": 7.8e-18, "r²SCAN": 4.4e-21}, "its_range_among_the_hybrids_in_decades": 0.7, "in_HSE06": {"coupling_eV_per_u½Å": 0.12, "coupling_taken_at": "B_N(+2)", "Sommerfeld_factor_at_300_K": 0.00086, "coefficient_at_300_K_cm³_per_s": 3.1e-11, "cross_section_cm²": {"150 K": 3.1e-19, "450 K": 7.3e-18}, "its_activation_energy_near_300_K_eV": 0.07}}, "agreement_between_methods": {"the_level_lies": {"in the gap's lower half": "HSE06, DD-r²SCAN and HISS", "outside the gap": "r²SCAN"}, "the_lower_barrier_on_the_curves_is": {"the hole's": "HSE06, DD-r²SCAN, HISS and r²SCAN"}, "the_electron's_capture_is": {"inverted": "HSE06, DD-r²SCAN, HISS and r²SCAN"}, "the_hole's_capture_is": {"not inverted": "HSE06, DD-r²SCAN, HISS and r²SCAN"}, "range_of_λ_among_the_hybrids_as_percent_of_its_mean": 24}, "atoms_in_HSE06": {"orbital_that_takes_the_carrier": "By Löwdin's projections at x = 0.5 and one k-point, which can make like atoms differ, it has 35% on B1 (mostly p) and 15% on B4 (mostly p), and 4% on the half of the atoms that is furthest from the defect.", "bonds_and_near_distances_that_change_most_Å_from_+2_to_+1": ["B4–B1 2.062 → 1.735", "N1–B4 1.483 → 1.544", "N2–B7 1.628 → 1.575", "B8–N3 1.624 → 1.571", "N1–B6 1.642 → 1.593", "B4–N2 1.481 → 1.523"], "columns": "atom | place at x = 0, in Å from the defect's middle | move to x = 1, in Å | moments at x = 0 and 1, in μB | Bader charges likewise", "nearest_atoms": ["B1 | 0.00 0.00 0.00 | -0.11 -0.12 -0.12 | 0.00 0.30 | -0.66 -0.70", "B2 | 1.03 0.61 -1.03 | -0.02 0.00 0.05 | 0.00 0.05 | 2.03 1.92", "B3 | -1.04 0.61 1.04 | 0.05 0.00 -0.02 | 0.00 0.07 | 2.03 1.90", "B4 | -1.07 -1.40 -1.07 | 0.08 0.06 0.09 | 0.00 0.19 | 2.15 1.85", "B5 | 1.07 -1.40 1.07 | -0.01 0.01 -0.01 | 0.00 0.01 | 2.15 2.18", "N1 | -1.79 -0.32 -1.78 | -0.02 0.00 -0.02 | 0.00 0.05 | -2.20 -2.17", "N2 | 0.00 -2.12 -1.79 | 0.00 -0.03 -0.02 | 0.00 0.05 | -2.21 -2.22", "N3 | -1.80 -2.12 0.01 | -0.02 -0.03 0.00 | 0.00 0.04 | -2.22 -2.23", "B6 | -2.74 -1.25 -2.74 | 0.02 0.01 0.02 | 0.00 0.01 | 2.23 2.23", "B7 | -0.93 -3.06 -2.74 | 0.01 0.01 0.01 | 0.00 0.01 | 2.23 2.24", "B8 | -2.74 -3.06 -0.92 | 0.01 0.01 0.01 | 0.00 0.01 | 2.23 2.24"]}, "curves_in_HSE06": {"columns": "x | Q in u½Å | the cell's energy in eV above its own minimum, of B_N(+2) | of B_N(+1). Brackets mark a point that the curve leaves out, as one charge's electrons are changing their state there or before it, and a dash one that wasn't obtained.", "points": ["-2.06 | -1.86 | 2.603 | –", "-1.52 | -1.38 | 1.404 | –", "-1.00 | -0.91 | 0.604 | (2.042)", "-0.49 | -0.44 | 0.141 | 1.295", "0.00 | 0.00 | 0.000 | 0.807", "0.25 | 0.23 | 0.037 | 0.525", "0.50 | 0.45 | 0.149 | 0.257", "0.75 | 0.68 | 0.336 | 0.069", "1.00 | 0.91 | 0.601 | 0.000", "1.36 | 1.23 | (1.120) | 0.165", "1.69 | 1.53 | (1.567) | 0.444", "2.78 | 2.51 | – | 5.732"]}, "host_crystal": {"primitive_cell_Å": ["1.8049 -1.8049 0.0000", "-1.8049 0.0000 -1.8049", "1.8049 1.8049 0.0000"], "supercell_matrix": [[-3, 0, 3], [-3, 0, -3], [-3, -6, -3]], "nearest_image_Å": 10.8, "means_over_directions_in_r²SCAN": {"optical_permittivity": 4.46, "static_permittivity": 6.93, "mean_longitudinal_optical_phonon_meV": 161}, "masses_of_one_band_and_valley_in_HSE06": {"electron": {"density_of_states": 0.41, "harmonic_mean": 0.37}, "hole": {"density_of_states": 1.0, "harmonic_mean": 0.49}}}, "notes_on_the_results": {"notes_with_values_in_HSE06_unless_they_name_another_method": ["At the other charge's structure B_N(+2) has a lower electronic state than the one whose values are given: by 0.10 eV in DD-r²SCAN (net spin 0 μB) and 0.08 eV in HISS (net spin 0 μB).", "In the search for starts B_N(+1) had another spin within 0.1 eV, so its spin is undecided.", "In r²SCAN the level lies outside the gap, so one of the two charges would give up its carrier to a band."]}, "run_times": ["HSE06 relaxation and search for lower electronic states in our DFT code, 3 runs (216 atoms): 18 to 22 s each on one H100.", "HSE06 in our DFT code: both charges' relaxations, the points of both curves, and the searches for lower electronic states (216 atoms): 122 s on one H100.", "HSE06 relaxation of the perfect supercell, and band edges in the primitive cell, in our DFT code (216 atoms): 10 s on one H100.", "HSE06 electron–phonon couplings with the band edges in our DFT code (216 atoms): 81 s on one H100.", "DD-r²SCAN in our DFT code: both charges' relaxations, the points of both curves, and the searches for lower electronic states (216 atoms): 153 s on one H100.", "DD-r²SCAN relaxation of the perfect supercell, and band edges in the primitive cell, in our DFT code (216 atoms): 12 s on one H100.", "HISS in our DFT code: both charges' relaxations, the points of both curves, and the searches for lower electronic states (216 atoms): 159 s on one H100.", "HISS relaxation of the perfect supercell, and band edges in the primitive cell, in our DFT code (216 atoms): 22 s on one H100.", "r²SCAN in our DFT code: both charges' relaxations, the points of both curves, and the searches for lower electronic states (216 atoms): 474 s on 32 vCPUs (AMD EPYC 9755).", "r²SCAN relaxation of the perfect supercell, and band edges in the primitive cell, in our DFT code (216 atoms): 12 s on 32 vCPUs (AMD EPYC 9755)."]}